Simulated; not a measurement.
{"formula": "Zr2TiPt9", "space_group": "P4/mmm", "property": "optical response and colour of a metal", "method": {"name": "r²SCAN", "program": "dft", "known_error": "In our tests on 21 metals, its reflectance near 633 nm missed the measured one by 4 percentage points in the median, but by 19 to 28 in copper, TiN and AuAl₂, and in an earlier test by 38 in VN."}, "notes": ["The spectrum is that of independent particles, without local fields or spin–orbit coupling. The free electrons' damping isn't calculated, but taken as 0.1 eV. The transitions between bands are smeared by 0.1 eV, and their lifetimes, which would smooth peaks and dips, are left out.", "A reflectance is a flat surface's at normal incidence, and the colour is that of its mirror reflection in daylight. They and ε are means over polarisations. The film is free-standing and has that mean ε, and the sunlight is AM1.5G. The sphere is far smaller than the wavelength, and a value for a range is a mean over photon energy.", "The lowest plasmon is taken as the first energy at which ε₁ rises through zero with an ε₂ under 2, or under 5 if that zero is sharp. The strongest peak of energy loss can lie far higher. Over 8 eV ε₁ often grazes zero, so the plasmon can be many eV wide, and another zero could have counted. Its energy hasn't been tested against measurement."], "values": {"unscreened_plasma_energy_of_free_electrons_eV": 1.96, "least_unscreened_plasma_energy_over_polarisations_eV": 1.64, "polarisation_of_plasmon_and_onset": "across c", "lowest_plasmon_eV": 12.47, "interband_onset_eV": null, "reflectance_percent": {"450 nm": 61, "550 nm": 60, "633 nm": 59, "650 nm": 59}, "permittivity_at_633_nm": {"ε1": 20, "ε2": 37}, "interband_ε2": {"0.5 eV": 16, "0.75 eV": 13, "1 eV": 20, "1.25 eV": 29, "1.5 eV": 30, "2 eV": 37, "3 eV": 32, "5 eV": 9.9}, "colour_CIELAB": {"L*": 82, "a*": -1, "b*": 0, "C*": 1}, "sunlight_absorbed_by_an_opaque_piece_percent": 42, "daylight_through_a_10_nm_film_percent": 10, "width_of_hyperbolic_range_eV": 0.0, "absorption_of_a_small_sphere_in_water_um2_per_um3": {"400 to 700 nm": 6.6, "700 to 1350 nm": 1.9}, "mean_interband_ε2_from_800_to_2500_nm": 22}, "structure": {"cell": {"a": 3.99, "c": 11.967}, "sites": [["Zr", "2g", 0, 0, 0.3304], ["Ti", "1a", 0, 0, 0], ["Pt", "1c", 0.5, 0.5, 0], ["Pt", "2e", 0, 0.5, 0.5], ["Pt", "2h", 0.5, 0.5, 0.3305], ["Pt", "4i", 0, 0.5, 0.1606]], "relaxed_in": "r²SCAN", "starting_structure": "a calculated one from the Alexandria database"}, "ground_state": {"method": "r²SCAN", "program": "dft", "energy_above_hull_meV_per_atom": 14, "magnetic_order": "none"}, "notes_on_the_results": {"notes": ["The free electrons' plasma energy is 1.96 eV (2.1 across c and 1.6 along c). The plasmon is given for light polarised across c, where the crystal conducts best. That polarisation's ε₁ first rises through zero at 0.27 eV, but with an ε₂ of 39 that is too damped to count as a plasmon. The lowest zero that is sharp, or has little loss, is the plasmon at 12.47 eV.", "Up to 8 eV, the mean ε₂ of the transitions between bands has a local peak of 39 at 2.3 eV. For light polarised across c, the ε₂ of the transitions between bands is already over 1 at 0.3 eV, the lowest energy that is looked at, so no onset is given. A clear window, in which it stays under 1 just above the plasmon, is looked for only where the plasmon lies under 5 eV.", "The absorption of a small sphere of it in water has no strong, clear peak between 0.5 and 5 eV, but rises to 51 μm² per μm³ by 5 eV. The sphere's plasmon needs ε₁ near −3.5 and a small ε₂.", "From 3.04 eV to 3.09 eV, ε₁ is negative for one polarisation and positive for another. But to count as hyperbolic it has to be larger in size than ε₂ in both, and no such range is 0.05 eV wide. Within that stretch it comes nearest at 3.07 eV, where ε is −1.5 + 33i across c and 1.7 + 36i along c."]}, "run_times": {"this_property": ["r²SCAN single point with independent-particle optics (12 atoms, 324 k-points, 162-point k-mesh for the optics, 219 bands, k·p interpolation between the k-points): 4.0 min on 4 vCPUs (Intel Xeon)."]}}